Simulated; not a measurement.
{"material": "amorphous Hf₉₅La₅ oxide", "nominal_atomic_percent": {"Hf": 31.93, "La": 1.68, "O": 66.39}, "how_its_cells_were_made": "The learned potential PET-MAD-S 1.6 cooled 6 melts of about 101 atoms (starting temperature 4300 to 4500 K) at 95 to 99 K/ps, with its pressure corrected to DFT's, to 45% of their starting temperature, and then to 300 K in a few ps. VASP, in r²SCAN+rVV10 without spin, then relaxed each glass's atoms and volume at 0 K. Springs kept the hot anions from pairing. So fast a quench leaves more disorder than a real glass has, and the composition may really crystallise or unmix.", "cell": "Number 6 of 6. One cell's values scatter about the glass's.", "atoms_in_the_cell": {"Hf": 32, "La": 2, "O": 67}, "structure": {"method": "A learned potential's quench, last relaxed in r²SCAN+rVV10 by our DFT code.", "cubic_cell_side_angstrom": 10.814, "positions_angstrom": {"Hf": [[10.62, 9.92, 4.35], [9.23, 4.87, 2.23], [1.67, 4.1, 2.18], [3.82, 9.82, 8.87], [0.52, 5.54, 4.95], [6.62, 2.35, 5.16], [9.94, 2.58, 4.95], [4.25, 0.43, 5.23], [6.24, 1.48, 10.59], [5.82, 4.39, 8.28], [8.73, 9.01, 0.98], [6.9, 9.45, 6.24], [2.88, 0.77, 2.17], [3.66, 3.87, 5.21], [0.89, 3.71, 7.46], [6.29, 7.6, 8.9], [9.19, 6.22, 7.54], [0.49, 7.43, 2.17], [0.87, 6.22, 10.05], [6.77, 6.38, 1.32], [8.35, 7.63, 3.88], [5.28, 3.17, 2.34], [8.78, 1.45, 1.91], [3.55, 6.32, 7.27], [9.07, 1.18, 7.92], [1.07, 8.06, 7.03], [5.58, 9.33, 1.01], [3.86, 6.41, 0.26], [6.39, 5.68, 5.24], [0.71, 10.15, 10.54], [8.9, 3.81, 9.94], [1.43, 0.42, 7.6]], "La": [[2.93, 2.79, 10.0], [3.65, 8.0, 3.91]], "O": [[2.85, 6.6, 9.17], [7.91, 1.93, 9.48], [10.66, 0.27, 8.89], [7.17, 8.07, 10.69], [0.19, 5.44, 1.24], [4.94, 7.44, 1.69], [10.62, 8.35, 0.23], [1.78, 9.23, 8.67], [8.41, 2.09, 6.18], [2.57, 0.51, 4.11], [7.78, 4.82, 8.52], [10.15, 4.34, 6.18], [2.12, 2.25, 7.86], [0.63, 9.86, 6.21], [10.03, 6.35, 3.57], [4.41, 1.85, 1.01], [1.82, 5.93, 3.39], [8.06, 10.39, 7.61], [2.47, 0.4, 9.77], [0.05, 1.55, 6.46], [7.29, 10.69, 1.01], [1.58, 10.31, 1.47], [2.71, 4.77, 0.61], [2.06, 7.3, 0.85], [1.71, 2.3, 1.34], [8.74, 9.33, 5.03], [9.85, 5.48, 9.56], [5.57, 5.9, 9.89], [9.78, 8.92, 2.76], [4.2, 5.87, 5.21], [4.53, 8.32, 10.17], [10.73, 3.91, 3.47], [3.32, 3.4, 3.19], [4.21, 10.01, 2.17], [0.02, 7.27, 8.5], [4.55, 2.32, 5.94], [5.24, 4.97, 1.45], [8.27, 5.98, 5.73], [6.49, 3.96, 6.45], [5.22, 10.66, 10.14], [5.4, 1.48, 3.64], [9.6, 3.01, 1.06], [1.24, 8.55, 3.73], [10.45, 7.18, 5.93], [3.4, 10.79, 7.11], [7.89, 4.83, 0.66], [5.32, 2.86, 9.46], [7.14, 8.49, 2.36], [3.86, 4.34, 7.46], [6.33, 0.5, 5.88], [5.5, 9.06, 7.8], [1.6, 5.82, 6.75], [7.38, 5.78, 3.23], [7.96, 7.71, 7.84], [6.61, 7.7, 4.97], [5.64, 6.33, 7.35], [2.96, 8.01, 6.37], [5.69, 4.01, 4.16], [4.92, 9.43, 5.04], [6.98, 2.4, 1.4], [10.09, 0.91, 3.6], [8.27, 2.77, 3.66], [9.79, 0.02, 0.72], [10.12, 2.97, 8.57], [1.68, 3.69, 5.41], [8.88, 6.93, 1.57], [1.39, 4.47, 9.22]]}}, "density": {"method": "The volume that VASP's r²SCAN+rVV10 gave after the learned potential's quench.", "known_error": "It was 4% from the measured density (root mean square) in 45 oxide glasses and dense films.", "g_per_cm3": 9.27}, "thermal_conductivity": {"method": "Calculated by the harmonic theory of Allen and Feldman, in r²SCAN+rVV10 without spin, by our plane-wave PAW DFT code. That relaxed the cell's atoms again at its volume, to 0.003 eV/Å, and found its force constants by perturbation theory, at 500 eV and Γ. They were interpolated to 4×4×4 wavevectors, with the long-ranged forces of the Born charges. A mode's diffusivity sums its couplings to the others by the heat flux, and we gave that sum's delta function a Gaussian's standard deviation of 1.1 meV, which is four spacings of the lower half of the modes. The modes have Bose–Einstein statistics, and the structure is frozen at every temperature. Anharmonicity, the long free paths of sound waves, any electrons' heat and a film's interfaces are left out.", "known_error": "It usually reads low, and it failed its check on films. For about 55 bulk oxide glasses at room temperature, it gave a median 0.8 of the measured value, and 0.65 to 1.1 for eight in ten. About a quarter of those were measured as diffusivities, which we multiplied by our own heat capacities. For 19 oxide and nitride films the median was 0.8 too, but that range was 0.5 to 1.6, and it predicted the changes between one laboratory's films no better than assuming none. In–Zn and In–Ga–Zn oxides read 0.45 to 0.75, and no oxide of Hf or Zr could be checked. Other temperatures are nearly unchecked, and the cold values can be much lower still, as Si₃N₄'s was at 100 K.", "at_300_k_w_per_m_k": 0.856, "along_x_y_and_z_at_300_k_w_per_m_k": [0.918, 0.848, 0.802], "by_temperature_w_per_m_k": {"100 K": 0.43, "150 K": 0.589, "200 K": 0.708, "250 K": 0.794, "300 K": 0.856, "400 K": 0.933, "500 K": 0.975, "600 K": 1.0}}, "dielectric_response": {"method": "Perturbation theory in r²SCAN+rVV10 by our DFT code, on a shifted 2×2×2 mesh, with the ions' part from the harmonic modes at Γ. One soft mode can dominate that part in a cell.", "known_error": "These weren't themselves checked against measurements. In 356 oxide cells both constants were a median 2% above those of a method in VASP, whose static constant erred by about 25% against measured oxides. That one was 1.6 to 1.8 times too high for five of nine films with much La or Zr, and only 0.4 to 0.6 of the four highest measured constants, those of Nb₂O₅, SrTa₂O₆, LaLuO₃ and a bismuth borate.", "electronic_dielectric_constant": 4.39, "static_dielectric_constant": 22.2, "mean_born_charges_e": {"Hf": 4.98, "La": 4.37, "O": -2.51}}, "run_times": ["r²SCAN+rVV10 relaxation, perturbation theory with a field and Allen–Feldman sums in our DFT code (101 atoms): 747 s on 16 vCPUs (AMD EPYC)."]}